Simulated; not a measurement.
{"formula": "MoSi2", "space_group": "P6_222", "property": "point defect", "of": {"defect": "In on Si's site"}, "method": {"name": "HSE06 supercell at one k-point, with the atoms relaxed from where r²SCAN left them after a search in PBEsol, and corrected for its size, with r²SCAN's changes of energy in a larger supercell of 162 atoms", "program": "VASP 6.6.1, with our DFT code for the band gap and the permittivities, and pydefect 0.10.1 for the correction", "known_error": "Only two deep acceptors' levels were checked, which were 0.06 and 0.13 eV deeper than measured; those tests had no larger supercell and no relaxation in the hybrid."}, "notes": ["Charges from +1 to −1 were calculated, in a supercell of 72 atoms whose images lie 10.3 Å apart. There, at one mean-value k-point, away from Γ, VASP relaxed eight defect structures with PBEsol, and then, with r²SCAN, the best at each charge that the defect held. A relaxation stops, often at its first step in the second functional, once it is predicted to gain under 4 meV more in the first or 8 meV in the second, and that gain is counted. One that runs out of steps may have up to 50 meV left. The size correction (after Kumagai and Oba) uses a static permittivity of 47 to 55 by axis.", "Only the nearest neighbours are listed, so longer bonds may be left out.", "A shallow level's depth isn't the hybrid's own, since the model takes its mass and permittivity from the study in r²SCAN.", "The remaining notes are on the crystal's structure and ground state.", "A real form can lie above another if it is made at high pressure or temperature. DFT can also misrank two forms, as r²SCAN puts rutile above anatase, and hcp Co above bcc.", "In an intermetallic compound, boride, carbide or silicide of a transition metal, the gap in r²SCAN can be too wide as well as too narrow."], "caution": "Some of these results are doubtful; see the notes after them.", "structure": {"cell": {"a": 4.584, "c": 6.576}, "sites": [["Mo", "3c", 0.5, 0, 0], ["Si", "6i", 0.1639, 0.3278, 0]], "relaxed_in": "r²SCAN", "starting_structure": "a calculated one from the Materials Project"}, "values": {"host_band_gap_eV": 0.54, "stable_charges": [0, -1], "transition_levels": [{"charges": "0/-1", "above_valence_band_eV": 0.0, "below_conduction_band_eV": 0.54, "kind": "shallow acceptor"}]}, "ground_state": {"method": "r²SCAN", "program": "our DFT code", "energy_above_hull_meV_per_atom": 30, "magnetic_order": "none"}, "notes_on_the_results": {"notes": ["VASP then relaxed the perfect cell and two of the defect's structures in HSE06, on the same lattice. The perfect cell's atoms hardly moved. The valence-band top is the perfect cell's highest level, moved by r²SCAN's step from its k-point to the true top, and the gap of 0.5 eV is HSE06's by our DFT code.", "With r²SCAN, VASP also relaxed the states that are stable or nearly so in a larger supercell, of 162 atoms whose images lie 13.2 Å apart, and corrected them likewise. That changed their energies by 0.00 eV at −1. HSE06 wasn't run in that cell, and its energies at those charges are given the same changes.", "As the Fermi level rises through the gap, the defect's charge goes from 0 to −1. (0/−1) is shallow: no deeper state of its hole was found, and a hydrogen-like model with a calculated band mass of 0.49 free-electron masses binds it by under 0.01 eV. No positive state was found to be stable in the gap.", "Counting from the valence-band top, the study from r²SCAN's energies, in the same gap, has (0/−1) shallow, under 0.01 eV from the valence-band top by a hydrogen-like model.", "At a charge of −1, it has 9 Si at 2.62 to 3.19 Å and 5 Mo at 2.67 to 2.76 Å, where Si had 9 Si at 2.55 to 3.20 Å and 5 Mo at 2.57 to 2.67 Å.", "In HSE06 some of the charge is in a band at a charge of 0, so that state is left out.", "The defect's own relaxation in HSE06 gained 0.00 eV at −1.", "These further numbers aren't settled. A state at a charge of 0 isn't counted, since some of the charge is in a band. If it is counted, then by HSE06's own states, at 0 and −1, (0/−1) lies 0.15 eV inside the valence band. The energy of so spread a hole depends on the cell. At its one k-point, the perfect crystal's highest filled level lies 0.34 eV below the valence-band top, and the hole gains up to 0.14 eV by exchange with itself.", "The remaining notes are on the crystal's structure and ground state.", "The crystal lies 30 meV per atom above another structure of this formula, a measured one (COD 1010282) in space group I4/mmm."]}, "run_times": {"this_property": ["Our DFT code, r²SCAN single point (9 atoms, 100 k-points): 3 s on 4 vCPUs (Intel Xeon 6975P-C).", "Our DFT code, HSE06 single point with band energies (9 atoms, 144 k-points, bands at 1 k-point): 24 s on 16 vCPUs (AMD EPYC).", "Our DFT code, r²SCAN single point with band energies (9 atoms, 245 k-points, bands at 4 k-points): 6 s on 4 vCPUs (AMD EPYC).", "Our DFT code, r²SCAN DFPT Γ-point phonons, permittivity and Born charges with their ground state (9 atoms, 384 k-points, 1,152-point k-mesh for the density and further k-points of its own for the field's response): 2.8 min on 4 vCPUs (Intel Xeon Platinum 8488C).", "pydefect, finite-size charge corrections, 9 runs: 1 to 2 s each on 4 vCPUs, summing to 16 s.", "Its runs, timed or not, include those on the perfect crystal, and the semilocal search for the defect's structures."]}}